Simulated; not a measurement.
{"formula": "CeIr2Zn20", "space_group": "Fd-3m", "property": "orbital make-up of the electronic states", "method": {"name": "r²SCAN, with Löwdin's projections of the states", "program": "our DFT code", "known_error": "In our tests on 61 crystals, our DFT code and VASP agreed within 0.05 eV on a centre and 1 point on a share nine times in ten, but another choice of orbitals often changes a share by 10 to 60% of itself, and typically moves a centre by 0.1 eV, or by 0.3 for an early metal's d and 0.7 for a metal's p."}, "notes": ["Our DFT code projects the states on free atoms' orbitals, made orthogonal by Löwdin's method, and our own script averages over energy, so counts and shares are approximate.", "A shell's centre is the mean energy of the middle 80% of its filled states, over all its element's atoms, and its marks are the means around their 10% and 90% points. Its count includes its share of the bonds, so a formally empty shell has one too.", "In our tests against measurement (in arXiv:1505.05245 and arXiv:2007.11150), r²SCAN put the d states of Zn and Cd 1.6 to 3.2 eV too high.", "Energies are from the Fermi level, and states are counted down to −12 eV, or −17 for Ce 5d and Zn 3d. A shell may have gaps between its marks, so its centre is a mean and needn't be a level. Weight in a distant band can pull a mark far out, and the centre too.", "Densities of states are of both spins, and are converged to about 5%, except beside narrow peaks and in dips. Those at the Fermi level are averaged over about 0.1 eV, so beside a steep edge they take in its tail.", "The d shell of Ce is wide enough to take in part of the neighbours' states, so its weight in the filled states and at the Fermi level can be too high.", "These states are calculated without spin–orbit coupling, which would split Ce 4f and Ir 5d.", "The remaining notes are on the crystal's structure and ground state.", "r²SCAN leaves the 4f electron of trivalent Ce at the Fermi level, which can make an insulator a metal. A partly filled 4f shell has several states in r²SCAN, and a calculation can end in one that is up to 0.1 eV per atom above the lowest.", "r²SCAN can give a metal moments that are too large, or that the real one lacks, and can choose the wrong order."], "caution": "Some of these results are doubtful; see the notes after them.", "values": {"filled_shells": {"Ce 5d": {"electrons_per_atom": 3.9, "centre_eV": -2.21, "lower_mark_eV": -6.4, "upper_mark_eV": -0.5}, "Ce 4f": {"electrons_per_atom": 1.1, "centre_eV": -0.29, "lower_mark_eV": -1.5, "upper_mark_eV": 0.0}, "Ir 5d": {"electrons_per_atom": 8.6, "centre_eV": -3.27, "lower_mark_eV": -6.5, "upper_mark_eV": -1.8}, "Zn 3d": {"electrons_per_atom": 10.0, "centre_eV": -7.55, "lower_mark_eV": -8.2, "upper_mark_eV": -7.0}}, "states_at_the_fermi_level_per_eV_per_atom": 0.34, "mean_states_per_eV_per_atom_in_ranges_from_the_fermi_level": {"−1.5 to 0 eV": 0.33, "−0.3 to 0 eV": 0.29, "0 to 0.3 eV": 0.27, "0 to 1.5 eV": 0.51}, "shares_at_the_fermi_level_percent": {"Ce 4f": 37, "Ce 5d": 8, "Ir 5d": 6, "Zn 3d": 1, "the rest": 47}, "states_at_the_fermi_level_per_eV_per_atom_of_its_element": {"Ce 5d": 0.61, "Ce 4f": 2.89, "Ir 5d": 0.24, "Zn 3d": 0.005}}, "structure": {"origin_choice": 2, "cell": {"a": 14.134}, "sites": [["Ce", "8a", 0.125, 0.125, 0.125], ["Ir", "16d", 0.5, 0.5, 0.5], ["Zn", "16c", 0, 0, 0], ["Zn", "48f", 0.4864, 0.125, 0.125], ["Zn", "96g", 0.0596, 0.0596, 0.3242]], "relaxed_in": "r²SCAN", "starting_structure": "a calculated one from the Materials Project"}, "ground_state": {"method": "r²SCAN", "program": "our DFT code", "energy_above_hull_meV_per_atom": 9, "magnetic_order": "ferromagnetic", "kind_of_order_is_decided_in_this_method": false}, "notes_on_the_results": {"notes": ["Within 1.5 eV of the Fermi level the density of states, per eV and atom and averaged over about 0.1 eV, is highest (1.19) at +1.45 eV. Within 1.5 eV of the Fermi level it is lowest (0.22) at −0.25 eV.", "The rest of the states lies in shells that aren't named, such as most elements' outer s, or in no orbital, as between the atoms. At the Fermi level it is so large that the named shells are a poor description. Most metals' empty p shells aren't projected on, so their neighbours' counts and shares take in part of that weight.", "The remaining notes are on the crystal's structure and ground state.", "The magnetic order is undecided, since the lowest states are too close to rank with confidence.", "Spin–orbit coupling takes the ground state's density of states at the Fermi level from 0.34 to 0.41 per eV per atom.", "Spin–orbit coupling takes the ground state's largest spin moment from 0.69 to 0.29 μB."]}, "run_times": {"this_property": ["Our DFT code, r²SCAN single point with density of states (46 atoms, 5×5×5 k-mesh, 8×8×8 k-mesh for the density of states, spin-polarised): 6.2 min on 16 vCPUs (Intel Xeon)."]}}